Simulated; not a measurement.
{"title": "H₂O breaking the last Si–Si back bond of (*Si)SiH₂F, on Si(111), with one H on each top Si atom", "sort": "cleavage of the last back bond", "process": "chemical etching, by neutral molecules or atoms in a vacuum, with no ions, light or solvent", "equation": "(*Si)SiH₂F + H₂O(g) → *SiH + SiH₂F(OH)(g)", "notation": "A star marks an atom that is bound to the rest of the solid, a dot a dangling bond, and (g) one molecule or atom in the gas.", "surface": "Si(111), with one H on each top Si atom. In place of one H, a further Si atom with H, H and F was bound to the surface.", "molecules": ["H₂O, water"], "series": [{"series": "A molecule breaks one of a surface atom's bonds (the proton's relay: none; the surface: Si(111), with one H on each top Si atom; the site: 1; the bond: to *Si (a back bond); the atom's end groups: H₂F; the atom's bonds to the solid: 1; the added atom: Si)", "what_changes": "the etchant", "here": "H₂O"}, {"series": "A molecule breaks one of a surface atom's bonds (the etchant: H₂O; the proton's relay: none; the surface: Si(111), with one H on each top Si atom; the site: 1; the bond: to *Si (a back bond); the atom's bonds to the solid: 1; the added atom: Si)", "what_changes": "the atom's end groups", "here": "H₂F"}], "method": {"slab": "The slab was cut from the bulk crystal, with 3 bilayers and an H-capped back. The lowest bilayer and its H are held. For this record DFT relaxed all but the 27 held atoms of the slab's 75 (Si₅₅H₁₉F), in a periodic cell of 11.53 by 11.53 Å at 120° (1.15 nm²) that is 27.5 Å high. The cell's sides and the held atoms' places were set beforehand, with our DFT code, another plane-wave PAW code.", "dft": "Plane-wave PAW DFT in VASP 6.6.1, with a cutoff of 500 eV, a 2×2 mesh of k-points shifted from Γ by 0.5 and 0.5 of a step, Gaussian smearing of 0.01 eV and a dipole correction. Each gas is one molecule in a box, at the same cutoff. The PAW datasets are VASP's F_GW_new, H_GW, O_GW_new and Si, whose projectors are applied in real space on slabs. Structures were converged on r²SCAN+rVV10's own forces, to 0.03 eV/Å unless a doubt says otherwise, by our optimiser, in which a learned potential only chooses the next point. Each energy is then a single point from a fresh start, with its total moment held at a whole number. Where a closed shell on a slab had orbitals that polarise easily, or a narrow gap, a start with opposed moments was tried too, and a triplet if that won, if the gap was narrow or, in r²SCAN+rVV10, if one atom had filled and empty levels close together. A molecule with a small gap was tried at other total moments. Other methods began from r²SCAN+rVV10's moments, and on a slab kept an open shell's total. The lowest state is given, and that search can miss a lower one. The values in HSE06-D3(BJ), rev-vdW-DF2 and RPBE are such single points on r²SCAN+rVV10's structures, and not those methods' own minima or saddles. RPBE has no dispersion term, so can put a state that dispersion binds, as it does a large adsorbed molecule, far too high. Short launches in RPBE start each run, seed its spins, and print the charges of r²SCAN+rVV10's orbitals, which they then hold still. Their energies and forces, of which VASP can warn, aren't used. HSE06's exact exchange is on VASP's coarser grid (PRECFOCK = Fast), which by an estimate puts about 1% of such cases off by 0.02 to 0.05 eV, or over 10% of a small value.", "search": "Paths were searched with the potential PET-MAD (PET-MAD-S 1.6, learned from r²SCAN without spin), with D3(BJ) added. From 1 choice of reacting atoms it relaxed 112 poses with the bonds half made, tried to climb from 16 of them to saddles, and drove the bonds from 10 other starts, and found 26 paths, repeats included. 5 of the lowest paths were then tried in DFT. The record gives one that runs downhill from the gas if there is one, and otherwise the lowest, preferring those without side reactions. Each saddle has a negative curvature in DFT, and was followed down on both sides. A lower path, or another reaction altogether, may exist. Any barrier between the gas and the path's start wasn't searched for in DFT. Beside those counts, a second search from 40 new starts, with another learned potential, offered DFT two further paths. The path that is given came from it. The lowest product was also sought by a second search, from new starts.", "clusters": "A value “on a cluster” is the slab's in HSE06-D3(BJ), plus the named method's less HSE06-D3(BJ)'s on H13FOSi5, which is cut from each structure around the reacting atoms, with H on its 9 cut bonds. A gas is its own cluster. Those runs are PySCF's, all-electron and scalar-relativistic (X2C), with density fitting and no counterpoise correction. The functionals are in x2c-TZVPPall with added diffuse functions, and the VV10 and rVV10 terms are evaluated on densities that were converged without them. CCSD(T) is on restricted Hartree–Fock orbitals in x2c-TZVPPall, with a frozen core, and without the empty natural orbitals that MP2 and HSE06 hardly fill. MP2 adds those orbitals and the step to x2c-QZVPPall with diffuse functions, without extrapolating. Whatever the cluster leaves out, such as most of a molecule's binding by dispersion, stays the hybrid's. As a test of the cut, the change from r²SCAN+rVV10 to HSE06-D3(BJ) in the barrier differs by 0.04 eV between cluster and slab, or 3% of that value. In six steps of deposition, ωB97M-V's values on a cluster lay a mean 0.07 eV (6%) from its values on the whole slab in our DFT code, mostly binding more, and 0.19 eV (25%) for one adsorption.", "zero_point_terms": "They are harmonic, from the vibrations of 11 atoms at and around the reacting bonds, with all the others held. DFT's are from central differences of 0.03 Å, which soften the turning of an X–H, so that a free H₂'s or HF's reads up to about 200i cm⁻¹. "}, "known_errors": ["Where 17 saddles from the same search were set against experiments, mostly for small molecules on silicon and metals, r²SCAN+rVV10's energy from the gas was off by 0.38 eV on average (70% of their mean size), and too low in 16. Against seven measured activation energies of eliminations from silanes, halodisilanes and germanes in the gas, r²SCAN+rVV10 with zero-point terms was off by 0.18 eV on average (8%), and missed our mark on the changes between like reactions (0.28 eV off, or about 100% of their mean size). On those molecules ωB97M-V (7%) and CCSD(T) (5%) met our marks. The highest step of one atom's removal didn't predict the measured activation energies of eight whole etches of Si and SiO₂, and missed our mark. Three of those, all by halogens or their atoms, had a stage for which no path to a stable product was found, and the other five were off by 0.8 eV on average (about 80%). These checks, and any counts of repeated searches, are from calculations in our DFT code, another code. The quickest 26 of 28 steps that were searched afresh in both codes had the same sort of outcome, though in one a search found only a part of the path. Their r²SCAN+rVV10 barriers and other energies differed by a mean 0.018 eV (under 2%), and by at most 0.05 eV but for two reaction energies (0.13 and 0.28 eV), whose searches probably found different products. The other 2 weren't compared.", "In a random 44 steps with a whole barrier, a harder search from another seed moved that by a mean 0.04 eV (3%), and lowered no highest saddle by over 0.05 eV, but in two it found only a barrier 0.3 or 0.5 eV (5 or 48%) higher. Of eight with a partial or stray path, it lowered one by 1.05 eV (75% of those barriers' mean). Of 11 with no barrier, it gave a saddle in one. ", "Energies are electronic ones, extrapolated to no smearing, with no zero-point, thermal or entropy terms and no spin–orbit coupling. They hold for this slab and coverage, and the slab's size wasn't varied for this case."], "reacting_bonds": {"mechanism_searched": "The reacting Si atom gains OH, and the Si atom from which it parts gains H.", "site_and_mechanism": "directly", "bonds_to_form": ["Si72–O76", "Si46–H77"], "bonds_to_break": ["O76–H77", "Si72–Si46"]}, "outcome": "One saddle was found on the path.", "values": [{"quantity": "barrier", "definition": "The energy of the saddle less that of the path's start.", "eV": {"r²SCAN+rVV10": 1.16, "CCSD(T) on a cluster": 1.37, "HSE06-D3(BJ)": 1.2, "rev-vdW-DF2": 1.14, "RPBE": 1.2, "ωB97M-V on a cluster": 1.25}, "agreement": "The slab's 3 methods with dispersion span 0.06 eV, or 5% of r²SCAN+rVV10's value.", "zero_point_term_to_add_eV": {"r²SCAN+rVV10": -0.05}}, {"quantity": "saddle's energy from the gas", "definition": "The energy of the saddle less that of the reactants apart. It's negative where the saddle lies below the gas's level.", "eV": {"r²SCAN+rVV10": 0.94, "CCSD(T) on a cluster": 1.19, "HSE06-D3(BJ)": 1.01, "rev-vdW-DF2": 0.94, "RPBE": 1.27, "ωB97M-V on a cluster": 1.07}, "agreement": "The slab's 3 methods with dispersion agree on the sign, and span 0.07 eV, or 7% of r²SCAN+rVV10's value. RPBE, without dispersion, has the same sign as r²SCAN+rVV10.", "zero_point_term_to_add_eV": {"r²SCAN+rVV10": 0.01}}, {"quantity": "reverse barrier", "definition": "The energy of the saddle less that of the path's end.", "eV": {"r²SCAN+rVV10": 2.0, "CCSD(T) on a cluster": 2.27, "HSE06-D3(BJ)": 1.9, "rev-vdW-DF2": 1.89, "RPBE": 2.1, "ωB97M-V on a cluster": 2.17}, "agreement": "The slab's 3 methods with dispersion span 0.11 eV, or 6% of r²SCAN+rVV10's value.", "zero_point_term_to_add_eV": {"r²SCAN+rVV10": -0.01}}, {"quantity": "largest rise", "definition": "Each method's own largest rise from one state to a later one, between the reactants and the products, among the states that it calculated. In r²SCAN+rVV10 it's from the path's start to the saddle.", "eV": {"r²SCAN+rVV10": 1.16, "CCSD(T) on a cluster": 1.37, "HSE06-D3(BJ)": 1.2, "rev-vdW-DF2": 1.14, "RPBE": 1.27, "ωB97M-V on a cluster": 1.25}, "agreement": "The slab's 3 methods with dispersion span 0.06 eV, or 5% of r²SCAN+rVV10's value.", "zero_point_term_to_add_eV": {"r²SCAN+rVV10": -0.05}}, {"quantity": "adsorption energy", "definition": "The energy of the path's start less that of the reactants apart. It's negative where the gas binds, before it reacts. Only places near the reacting sites were searched.", "eV": {"r²SCAN+rVV10": -0.23, "CCSD(T) on a cluster": -0.18, "HSE06-D3(BJ)": -0.19, "rev-vdW-DF2": -0.2, "RPBE": 0.07, "ωB97M-V on a cluster": -0.18}, "agreement": "The slab's 3 methods with dispersion agree on the sign, and span 0.04 eV, or 17% of r²SCAN+rVV10's value. RPBE, without dispersion, has the opposite sign to r²SCAN+rVV10.", "zero_point_term_to_add_eV": {"r²SCAN+rVV10": 0.05}}, {"quantity": "reaction energy", "definition": "The energy of the products apart less that of the reactants apart. It's negative where the step releases energy. The surface after was relaxed from this path's end, and may not be in its lowest form.", "eV": {"r²SCAN+rVV10": -0.87, "CCSD(T) on a cluster": -0.86, "HSE06-D3(BJ)": -0.64, "rev-vdW-DF2": -0.75, "RPBE": -0.93, "ωB97M-V on a cluster": -0.87}, "agreement": "The slab's 3 methods with dispersion agree on the sign, and span 0.23 eV, or 26% of r²SCAN+rVV10's value. RPBE, without dispersion, has the same sign as r²SCAN+rVV10.", "zero_point_term_to_add_eV": {"r²SCAN+rVV10": 0.01}}, {"quantity": "reaction energy before anything leaves", "definition": "The energy of the path's end less that of the reactants apart.", "eV": {"r²SCAN+rVV10": -1.06, "CCSD(T) on a cluster": -1.08, "HSE06-D3(BJ)": -0.89, "rev-vdW-DF2": -0.95, "RPBE": -0.83, "ωB97M-V on a cluster": -1.1}, "agreement": "The slab's 3 methods with dispersion agree on the sign, and span 0.17 eV, or 16% of r²SCAN+rVV10's value. RPBE, without dispersion, has the same sign as r²SCAN+rVV10.", "zero_point_term_to_add_eV": {"r²SCAN+rVV10": 0.02}}, {"quantity": "desorption energy of what leaves", "definition": "The energy of the products apart less that of the path's end. It includes the surface's relaxation afterwards, and no barrier to it was searched for.", "eV": {"r²SCAN+rVV10": 0.19, "CCSD(T) on a cluster": 0.22, "HSE06-D3(BJ)": 0.26, "rev-vdW-DF2": 0.2, "RPBE": -0.1, "ωB97M-V on a cluster": 0.23}, "agreement": "The slab's 3 methods with dispersion agree on the sign, and span 0.07 eV, or 37% of r²SCAN+rVV10's value. RPBE, without dispersion, has the opposite sign to r²SCAN+rVV10.", "zero_point_term_to_add_eV": {"r²SCAN+rVV10": -0.01}}], "rate_constants": {"about": "log₁₀ of rates in s⁻¹ over one saddle at one site, by harmonic transition-state theory. Each takes its method's energies, and r²SCAN+rVV10's quantum vibrations of the atoms that the zero-point terms cover, with those under 50 cm⁻¹ raised to that. The spread is that of the methods with dispersion. It isn't the whole error, since tunnelling, other paths, anharmonic motion and the other atoms' entropy are left out. None is given where a barrier is too low for the theory, or from a molecule that the method binds by under 3kT. They haven't been checked against measurements, and aren't rates of growth or etching.", "tables": [{"of": "From the gas over the saddle. It's for a free site and an ideal gas at 1 Torr, and holds while adsorbed molecules mostly desorb again. None is given where they would mostly fill the site.", "rates": [{"celsius": 25, "log10_per_second": {"r²SCAN+rVV10": -13.5, "CCSD(T) on a cluster": -17.8, "HSE06-D3(BJ)": -14.7, "rev-vdW-DF2": -13.7, "RPBE": -19.2, "ωB97M-V on a cluster": -15.8}, "spread_in_decades": 4.3}, {"celsius": 250, "log10_per_second": {"r²SCAN+rVV10": -6.8, "CCSD(T) on a cluster": -9.3, "HSE06-D3(BJ)": -7.5, "rev-vdW-DF2": -6.9, "RPBE": -10.1, "ωB97M-V on a cluster": -8.1}, "spread_in_decades": 2.5}, {"celsius": 600, "log10_per_second": {"r²SCAN+rVV10": -3.2, "CCSD(T) on a cluster": -4.6, "HSE06-D3(BJ)": -3.6, "rev-vdW-DF2": -3.2, "RPBE": -5.1, "ωB97M-V on a cluster": -3.9}, "spread_in_decades": 1.4}]}, {"of": "From the path's start over the saddle. The molecule can desorb instead, so this doesn't rank gases by how readily they react.", "rates": [{"celsius": 25, "log10_per_second": {"r²SCAN+rVV10": -7.5, "CCSD(T) on a cluster": -11.0, "HSE06-D3(BJ)": -8.1, "rev-vdW-DF2": -7.1, "RPBE": null, "ωB97M-V on a cluster": -9.0}, "spread_in_decades": 3.9}, {"celsius": 250, "log10_per_second": {"r²SCAN+rVV10": 0.3, "CCSD(T) on a cluster": null, "HSE06-D3(BJ)": 0.0, "rev-vdW-DF2": 0.5, "RPBE": null, "ωB97M-V on a cluster": null}}]}, {"of": "Backwards from the path's end over the saddle. The molecule can desorb instead, so this doesn't rank gases by how readily they react.", "rates": [{"celsius": 25, "log10_per_second": {"r²SCAN+rVV10": -21.8, "CCSD(T) on a cluster": -26.5, "HSE06-D3(BJ)": -20.2, "rev-vdW-DF2": -20.0, "RPBE": null, "ωB97M-V on a cluster": -24.8}, "spread_in_decades": 6.5}, {"celsius": 250, "log10_per_second": {"r²SCAN+rVV10": -7.4, "CCSD(T) on a cluster": -10.0, "HSE06-D3(BJ)": -6.5, "rev-vdW-DF2": -6.4, "RPBE": null, "ωB97M-V on a cluster": -9.1}, "spread_in_decades": 3.6}, {"celsius": 600, "log10_per_second": {"r²SCAN+rVV10": null, "CCSD(T) on a cluster": null, "HSE06-D3(BJ)": 0.8, "rev-vdW-DF2": null, "RPBE": null, "ωB97M-V on a cluster": null}}]}]}, "notes": ["A separate search over sites and conformers found no product of this equation alone that lies more than 0.05 eV below this path's."], "states": {"about": "All of these are r²SCAN+rVV10's, unless a key names another method. An atom's number is its place in the cell, and a bonded neighbour is any atom within about 1.3 times the sum of the covalent radii, which at a saddle can be a mere contact. Energies count from the surface before the step, with any arriving gas far away. An imaginary wavenumber is from DFT's curvature along a direction that the optimiser's model gave, so its size is roughly a lower limit. Stiff vibrations are the harmonic ones above 1300 cm⁻¹, of the atoms around the reacting bonds alone. A slab's gap and edges are those of the whole thin slab at its k-points, surface states and underside included, so they aren't the material's own. Those points omit Γ, so they can overstate even the slab's gap, and serve only to compare states. Where a molecule has no bound empty level, its LUMO is a state of its box. The dipole is the whole cell's, and is positive where its positive end is on top. Bader's charges are left out where their basins were doubtful, and on a slab with covalent bonds between like atoms, where their signs can mislead. Hirshfeld's are on another scale, and are usually several times smaller. ", "in_order": [{"state": "the surface before the step", "is": "a minimum", "lengths_Å": {"Si72–Si46": 2.34}, "stiff_vibrations_per_cm": [2203, 2214], "bonded_neighbours_Å": {"Si46": "Si72 2.34, Si43 2.35, Si37 2.35, Si45 2.35", "Si72": "H74 1.48, H73 1.48, F75 1.61, Si46 2.34"}, "hirshfeld_charges_e": {"Si46": -0.01, "Si72": 0.32}, "gap_eV": {"r²SCAN+rVV10": 1.43, "HSE06-D3(BJ)": 1.85}, "band_edges_from_the_vacuum_eV": {"r²SCAN+rVV10": {"highest_filled": -5.18, "lowest_empty": -3.75}, "HSE06-D3(BJ)": {"highest_filled": -5.43, "lowest_empty": -3.57}}, "dipole_e_Å": -0.07}, {"state": "the arriving gas", "is": "a molecule of H₂O", "lengths_Å": {"O76–H77": 0.96}, "stiff_vibrations_per_cm": [1629, 3778, 3882], "bonded_neighbours_Å": {"O76": "H77 0.96, H78 0.96", "H77": "O76 0.96"}, "hirshfeld_charges_e": {"O76": -0.31, "H77": 0.15}, "homo_lumo_gap_eV": {"r²SCAN+rVV10": 7.19, "HSE06-D3(BJ)": 7.95}}, {"state": "the path's start", "is": "a minimum", "energy_eV": -0.23, "lengths_Å": {"Si72–O76": 4.48, "Si46–H77": 5.79, "O76–H77": 0.96, "Si72–Si46": 2.35}, "stiff_vibrations_per_cm": [1632, 2206, 2218, 3733, 3842], "bonded_neighbours_Å": {"Si46": "Si72 2.35, Si45 2.35, Si37 2.35, Si43 2.35", "Si72": "H73 1.48, H74 1.48, F75 1.62, Si46 2.35", "O76": "H77 0.96, H78 0.97", "H77": "O76 0.96"}, "hirshfeld_charges_e": {"Si46": -0.01, "Si72": 0.33, "O76": -0.28, "H77": 0.15}, "gap_eV": {"r²SCAN+rVV10": 1.43, "HSE06-D3(BJ)": 1.85}, "dipole_e_Å": 0.03}, {"state": "the saddle", "is": "a saddle", "energy_eV": 0.94, "lengths_Å": {"Si72–O76": 1.79, "Si46–H77": 2.04, "O76–H77": 1.08, "Si72–Si46": 2.96}, "angles_deg": {"H77–O76–Si72": 92, "Si46–Si72–O76": 74, "O76–H77–Si46": 148, "Si72–Si46–H77": 46}, "imaginary_wavenumber_per_cm": 453, "stiff_vibrations_per_cm": [2081, 2271, 2313, 3642], "bonded_neighbours_Å": {"Si46": "Si43 2.35, Si45 2.35, Si37 2.36", "Si72": "H74 1.47, H73 1.47, F75 1.61, O76 1.79", "O76": "H78 0.97, H77 1.08, Si72 1.79", "H77": "O76 1.08"}, "hirshfeld_charges_e": {"Si46": -0.07, "Si72": 0.43, "O76": -0.14, "H77": 0.09}, "gap_eV": {"r²SCAN+rVV10": 1.43, "HSE06-D3(BJ)": 1.85}, "dipole_e_Å": 0.22}, {"state": "the path's end", "is": "a minimum", "energy_eV": -1.06, "lengths_Å": {"Si72–O76": 1.63, "Si46–H77": 1.49, "O76–H77": 2.95, "Si72–Si46": 4.27}, "stiff_vibrations_per_cm": [2164, 2230, 2279, 3775], "bonded_neighbours_Å": {"Si46": "H77 1.49, Si45 2.34, Si43 2.34, Si37 2.35", "Si72": "H74 1.47, H73 1.48, F75 1.59, O76 1.63", "O76": "H78 0.96, Si72 1.63", "H77": "Si46 1.49"}, "hirshfeld_charges_e": {"Si46": 0.07, "Si72": 0.47, "O76": -0.29, "H77": -0.07}, "gap_eV": {"r²SCAN+rVV10": 1.43, "HSE06-D3(BJ)": 1.85}, "dipole_e_Å": -0.33}, {"state": "the surface after the step", "is": "a minimum", "lengths_Å": {"Si46–H77": 1.49}, "stiff_vibrations_per_cm": [2145], "bonded_neighbours_Å": {"Si46": "H77 1.49, Si45 2.34, Si43 2.35, Si37 2.35", "H77": "Si46 1.49"}, "hirshfeld_charges_e": {"Si46": 0.06, "H77": -0.07}, "gap_eV": {"r²SCAN+rVV10": 1.43, "HSE06-D3(BJ)": 1.85}, "band_edges_from_the_vacuum_eV": {"r²SCAN+rVV10": {"highest_filled": -5.05, "lowest_empty": -3.62}, "HSE06-D3(BJ)": {"highest_filled": -5.29, "lowest_empty": -3.43}}, "dipole_e_Å": 0.0}, {"state": "the leaving gas", "is": "a molecule of SiH₃OF", "lengths_Å": {"Si72–O76": 1.63}, "stiff_vibrations_per_cm": [2243, 2290, 3866], "bonded_neighbours_Å": {"Si72": "H74 1.47, H73 1.48, F75 1.59, O76 1.63", "O76": "H78 0.96, Si72 1.63"}, "hirshfeld_charges_e": {"Si72": 0.48, "O76": -0.3}, "homo_lumo_gap_eV": {"r²SCAN+rVV10": 7.75, "HSE06-D3(BJ)": 8.28}}]}, "structures": {"about": "Positions in Å of the reacting groups and the atoms that hold them, with the vacuum along +z. The minima and saddles are r²SCAN+rVV10's. The slab is periodic in its plane, so two bonded atoms may be printed a cell apart.", "the path's start": "Si37 5.77 5.56 13.79; Si43 1.92 5.55 13.76; Si45 3.84 2.21 13.76; Si46 3.85 4.44 14.52; Si72 3.82 4.44 16.87; H73 2.70 5.24 17.42; H74 3.77 3.07 17.43; F75 5.18 5.12 17.43; O76 7.63 6.75 17.36; H77 8.33 6.21 17.73; H78 6.83 6.22 17.47", "the saddle": "Si37 5.72 5.52 13.74; Si43 1.95 5.53 13.78; Si45 3.85 2.25 13.78; Si46 3.84 4.43 14.66; Si72 3.26 4.46 17.56; H73 2.15 5.30 17.07; H74 3.26 3.00 17.43; F75 3.23 4.73 19.15; O76 4.90 5.15 17.37; H77 4.85 5.09 16.30; H78 5.09 6.04 17.72", "the path's end": "Si37 5.77 5.54 13.79; Si43 1.92 5.55 13.76; Si45 3.85 2.21 13.76; Si46 3.84 4.43 14.52; Si72 4.43 5.54 18.60; H73 3.37 6.36 17.96; H74 4.08 4.12 18.72; F75 4.61 6.12 20.07; O76 5.83 5.63 17.77; H77 3.81 4.40 16.01; H78 6.04 6.44 17.31"}, "run_times": ["relaxations with the learned potential PET-MAD and D3(BJ) (75 atoms): 56 s on 8 vCPUs (AMD EPYC).", "search for the step's paths with the learned potential PET-MAD and D3(BJ) (78 atoms): 713 s on 16 vCPUs (AMD EPYC).", "starts for a second search with the learned potential PET-MAD and D3(BJ) (78 atoms): 312 s on 8 vCPUs (AMD EPYC).", "searches for saddles and their ends with a learned potential, and not DFT (78 atoms): 99 s on one shared H100.", "single points on a second search's paths with the learned potential PET-MAD and D3(BJ) (78 atoms): 101 s on 4 vCPUs (AMD EPYC).", "search for the lowest product with the learned potential PET-MAD and D3(BJ) (78 atoms): 164 s on 16 vCPUs (AMD EPYC).", "first guesses at the step's saddles with the learned potential PET-MAD and D3(BJ) (78 atoms): 255 s on 16 vCPUs (AMD EPYC).", "relaxations with a learned potential, and not DFT (72 atoms): 13 s on one shared H100.", "checks of the proposed structures with the learned potential PET-MAD and D3(BJ) (78 atoms): 53 s on 8 vCPUs (AMD EPYC).", "single points of a molecule or a capped cluster in HSE06-D3(BJ), ωB97M-V, r²SCAN+rVV10, in a triple-zeta basis, in PySCF, 7 runs (3 to 20 atoms): 12 to 217 s each on 8 vCPUs (AMD EPYC).", "CCSD(T) of a molecule or a capped cluster in a triple-zeta basis, with MP2 in a quadruple-zeta one, in PySCF, 4 runs (3 to 17 atoms): 6 to 295 s each on 8 vCPUs (AMD EPYC).", "CCSD(T) of a molecule or a capped cluster in a triple-zeta basis, with MP2 in a quadruple-zeta one, in PySCF, 3 runs (20 atoms): 383 to 481 s each on 16 vCPUs (AMD EPYC)."]}